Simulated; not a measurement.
{"series": "Responses to fields and strains: ZnO with n Cd on cation sites, in a cell of 48 formula units, as a film at -1% strain", "what_changes": "the number n", "about": "These values are gathered from the members' own records, and the series may have further members that aren't given here. A pair of members is compared in the methods that have both. The methods disagree on it if two put it in opposite orders, each by more than any stated margin, and it's otherwise too close to tell if one is within that margin. Signs are counted likewise. A percentage is null where the mean size is within the margin. Agreement between methods doesn't show that they're right.", "quantities": [{"quantity": "the wurtzite phase's static permittivity along c", "methods_and_checks": ["DFT, for one domain at 0 K, from structures that the learned potential PET-MAD proposed. Each functional has its own relaxations. Against measurements, the static permittivity of stress-free cells in r²SCAN+rVV10 had errors of +12 to +18% (2 values) in ZnO and its alloys."], "members": [{"member": "n = 0 (Zn48O48)", "r²SCAN+rVV10": 9.3, "r²SCAN": 9.43, "PBEsol": 10.65, "LDA": 9.91}, {"member": "n = 4 (Zn44Cd4O48)", "note": "Its own record lists a doubt. In PBEsol the wurtzite phase's gap is under 0.6 eV, where a functional's error in the gap can weigh heavily on the responses.", "r²SCAN+rVV10": 9.65, "r²SCAN": 9.77, "PBEsol": 11.2, "LDA": 10.44}, {"member": "n = 12 (Zn36Cd12O48)", "note": "Its own record lists a doubt. In LDA the wurtzite phase's gap is under 0.6 eV, where a functional's error in the gap can weigh heavily on the responses.", "r²SCAN+rVV10": 10.36, "r²SCAN": 10.45, "LDA": 11.67}], "agreement": {"margin": 0.05, "all methods": {"on_each_member's_sign": {"agree": 3, "disagree": 0}, "on_each_pair's_order": {"agree": 3, "disagree": 0}}, "r²SCAN against r²SCAN+rVV10": {"on_each_member's_sign": {"agree": 3, "disagree": 0}, "on_each_pair's_order": {"agree": 3, "disagree": 0}, "mean_difference": 0.113, "mean_absolute_difference_as_percent_of_the_mean_size": 1.2, "mean_absolute_difference_in_changes_between_members_as_percent_of_their_mean_size": 3.8}, "LDA against r²SCAN+rVV10": {"on_each_member's_sign": {"agree": 3, "disagree": 0}, "on_each_pair's_order": {"agree": 3, "disagree": 0}, "mean_difference": 0.903, "mean_absolute_difference_as_percent_of_the_mean_size": 9.2, "mean_absolute_difference_in_changes_between_members_as_percent_of_their_mean_size": 66.0}, "PBEsol against r²SCAN+rVV10": {"on_each_member's_sign": {"agree": 2, "disagree": 0}, "on_each_pair's_order": {"agree": 1, "disagree": 0}, "mean_difference": 1.45, "mean_absolute_difference_as_percent_of_the_mean_size": 15.3, "mean_absolute_difference_in_changes_between_members_as_percent_of_their_mean_size": 57.1}}}, {"quantity": "the wurtzite phase's e33, in C/m²", "methods_and_checks": ["DFT, for one domain at 0 K, from structures that the learned potential PET-MAD proposed. Each functional has its own relaxations. Against measurements, the constants e of stress-free cells in r²SCAN+rVV10 had errors of +9 to +43% (3 values) in ZnO and its alloys."], "members": [{"member": "n = 0 (Zn48O48)", "r²SCAN+rVV10": 1.21, "r²SCAN": 1.15, "PBEsol": 1.13, "LDA": 1.21}, {"member": "n = 4 (Zn44Cd4O48)", "note": "Its own record lists a doubt. In PBEsol the wurtzite phase's gap is under 0.6 eV, where a functional's error in the gap can weigh heavily on the responses.", "r²SCAN+rVV10": 1.24, "r²SCAN": 1.18, "PBEsol": 1.16, "LDA": 1.24}, {"member": "n = 12 (Zn36Cd12O48)", "note": "Its own record lists a doubt. In LDA the wurtzite phase's gap is under 0.6 eV, where a functional's error in the gap can weigh heavily on the responses.", "r²SCAN+rVV10": 1.32, "r²SCAN": 1.25, "LDA": 1.31}], "agreement": {"margin": 0.015, "all methods": {"on_each_member's_sign": {"agree": 3, "disagree": 0}, "on_each_pair's_order": {"agree": 3, "disagree": 0}}, "r²SCAN against r²SCAN+rVV10": {"on_each_member's_sign": {"agree": 3, "disagree": 0}, "on_each_pair's_order": {"agree": 3, "disagree": 0}, "mean_difference": -0.0633, "mean_absolute_difference_as_percent_of_the_mean_size": 5.0, "mean_absolute_difference_in_changes_between_members_as_percent_of_their_mean_size": 9.1}, "LDA against r²SCAN+rVV10": {"on_each_member's_sign": {"agree": 3, "disagree": 0}, "on_each_pair's_order": {"agree": 3, "disagree": 0}, "mean_difference": -0.00333, "mean_absolute_difference_as_percent_of_the_mean_size": 0.3, "mean_absolute_difference_in_changes_between_members_as_percent_of_their_mean_size": 9.1}, "PBEsol against r²SCAN+rVV10": {"on_each_member's_sign": {"agree": 2, "disagree": 0}, "on_each_pair's_order": {"agree": 1, "disagree": 0}, "mean_difference": -0.08, "mean_absolute_difference_as_percent_of_the_mean_size": 6.5, "mean_absolute_difference_in_changes_between_members_as_percent_of_their_mean_size": 0.0}}}, {"quantity": "the wurtzite phase's d33 with its plane clamped, in pm/V", "methods_and_checks": ["DFT, for one domain at 0 K, from structures that the learned potential PET-MAD proposed. Each functional has its own relaxations. Against measurements, the constants d of stress-free cells in r²SCAN+rVV10 had errors of +71 to +122% (2 values) in ZnO and its alloys."], "members": [{"member": "n = 0 (Zn48O48)", "r²SCAN+rVV10": 4.93, "r²SCAN": 4.74, "PBEsol": 4.79, "LDA": 4.63}, {"member": "n = 4 (Zn44Cd4O48)", "note": "Its own record lists a doubt. In PBEsol the wurtzite phase's gap is under 0.6 eV, where a functional's error in the gap can weigh heavily on the responses.", "r²SCAN+rVV10": 5.39, "r²SCAN": 5.17, "PBEsol": 5.2, "LDA": 5.03}, {"member": "n = 12 (Zn36Cd12O48)", "note": "Its own record lists a doubt. In LDA the wurtzite phase's gap is under 0.6 eV, where a functional's error in the gap can weigh heavily on the responses.", "r²SCAN+rVV10": 6.45, "r²SCAN": 6.17, "LDA": 5.96}], "agreement": {"margin": 0.05, "all methods": {"on_each_member's_sign": {"agree": 3, "disagree": 0}, "on_each_pair's_order": {"agree": 3, "disagree": 0}}, "r²SCAN against r²SCAN+rVV10": {"on_each_member's_sign": {"agree": 3, "disagree": 0}, "on_each_pair's_order": {"agree": 3, "disagree": 0}, "mean_difference": -0.23, "mean_absolute_difference_as_percent_of_the_mean_size": 4.1, "mean_absolute_difference_in_changes_between_members_as_percent_of_their_mean_size": 5.9}, "LDA against r²SCAN+rVV10": {"on_each_member's_sign": {"agree": 3, "disagree": 0}, "on_each_pair's_order": {"agree": 3, "disagree": 0}, "mean_difference": -0.383, "mean_absolute_difference_as_percent_of_the_mean_size": 6.9, "mean_absolute_difference_in_changes_between_members_as_percent_of_their_mean_size": 12.5}, "PBEsol against r²SCAN+rVV10": {"on_each_member's_sign": {"agree": 2, "disagree": 0}, "on_each_pair's_order": {"agree": 1, "disagree": 0}, "mean_difference": -0.165, "mean_absolute_difference_as_percent_of_the_mean_size": 3.2, "mean_absolute_difference_in_changes_between_members_as_percent_of_their_mean_size": 10.9}}}, {"quantity": "the wurtzite phase's thickness coupling kt², in %", "methods_and_checks": ["DFT, for one domain at 0 K, from structures that the learned potential PET-MAD proposed. Each functional has its own relaxations. This quantity wasn't checked against measurements in ZnO."], "members": [{"member": "n = 0 (Zn48O48)", "r²SCAN+rVV10": 6.7, "r²SCAN": 6.1, "PBEsol": 5.4, "LDA": 6.0}, {"member": "n = 4 (Zn44Cd4O48)", "note": "Its own record lists a doubt. In PBEsol the wurtzite phase's gap is under 0.6 eV, where a functional's error in the gap can weigh heavily on the responses.", "r²SCAN+rVV10": 7.3, "r²SCAN": 6.6, "PBEsol": 5.7, "LDA": 6.3}, {"member": "n = 12 (Zn36Cd12O48)", "note": "Its own record lists a doubt. In LDA the wurtzite phase's gap is under 0.6 eV, where a functional's error in the gap can weigh heavily on the responses.", "r²SCAN+rVV10": 8.5, "r²SCAN": 7.7, "LDA": 7.0}], "agreement": {"margin": 0.15, "all methods": {"on_each_member's_sign": {"agree": 3, "disagree": 0}, "on_each_pair's_order": {"agree": 3, "disagree": 0}}, "r²SCAN against r²SCAN+rVV10": {"on_each_member's_sign": {"agree": 3, "disagree": 0}, "on_each_pair's_order": {"agree": 3, "disagree": 0}, "mean_difference": -0.7, "mean_absolute_difference_as_percent_of_the_mean_size": 9.3, "mean_absolute_difference_in_changes_between_members_as_percent_of_their_mean_size": 11.1}, "LDA against r²SCAN+rVV10": {"on_each_member's_sign": {"agree": 3, "disagree": 0}, "on_each_pair's_order": {"agree": 3, "disagree": 0}, "mean_difference": -1.07, "mean_absolute_difference_as_percent_of_the_mean_size": 14.2, "mean_absolute_difference_in_changes_between_members_as_percent_of_their_mean_size": 44.4}, "PBEsol against r²SCAN+rVV10": {"on_each_member's_sign": {"agree": 2, "disagree": 0}, "on_each_pair's_order": {"agree": 1, "disagree": 0}, "mean_difference": -1.45, "mean_absolute_difference_as_percent_of_the_mean_size": 20.7, "mean_absolute_difference_in_changes_between_members_as_percent_of_their_mean_size": 50.0}}}, {"quantity": "the wurtzite phase's C33, in GPa", "methods_and_checks": ["DFT, for one domain at 0 K, from structures that the learned potential PET-MAD proposed. Each functional has its own relaxations. Against measurements, the stiffness of stress-free cells in r²SCAN+rVV10 had errors of −19 to +14% (5 values) in ZnO and its alloys."], "members": [{"member": "n = 0 (Zn48O48)", "r²SCAN+rVV10": 244.0, "r²SCAN": 242.0, "PBEsol": 236.0, "LDA": 261.0}, {"member": "n = 4 (Zn44Cd4O48)", "note": "Its own record lists a doubt. In PBEsol the wurtzite phase's gap is under 0.6 eV, where a functional's error in the gap can weigh heavily on the responses.", "r²SCAN+rVV10": 230.0, "r²SCAN": 228.0, "PBEsol": 223.0, "LDA": 246.0}, {"member": "n = 12 (Zn36Cd12O48)", "note": "Its own record lists a doubt. In LDA the wurtzite phase's gap is under 0.6 eV, where a functional's error in the gap can weigh heavily on the responses.", "r²SCAN+rVV10": 204.0, "r²SCAN": 202.0, "LDA": 220.0}], "agreement": {"margin": 1.5, "all methods": {"on_each_member's_sign": {"agree": 3, "disagree": 0}, "on_each_pair's_order": {"agree": 3, "disagree": 0}}, "r²SCAN against r²SCAN+rVV10": {"on_each_member's_sign": {"agree": 3, "disagree": 0}, "on_each_pair's_order": {"agree": 3, "disagree": 0}, "mean_difference": -2.0, "mean_absolute_difference_as_percent_of_the_mean_size": 0.9, "mean_absolute_difference_in_changes_between_members_as_percent_of_their_mean_size": 0.0}, "LDA against r²SCAN+rVV10": {"on_each_member's_sign": {"agree": 3, "disagree": 0}, "on_each_pair's_order": {"agree": 3, "disagree": 0}, "mean_difference": 16.3, "mean_absolute_difference_as_percent_of_the_mean_size": 7.2, "mean_absolute_difference_in_changes_between_members_as_percent_of_their_mean_size": 2.5}, "PBEsol against r²SCAN+rVV10": {"on_each_member's_sign": {"agree": 2, "disagree": 0}, "on_each_pair's_order": {"agree": 1, "disagree": 0}, "mean_difference": -7.5, "mean_absolute_difference_as_percent_of_the_mean_size": 3.2, "mean_absolute_difference_in_changes_between_members_as_percent_of_their_mean_size": 7.1}}}]}